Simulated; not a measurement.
{"material": "P6₃/mmc Hf(0001) on Fm-3m Th(111)", "family": "joints between two conductors", "design": {"substrate": "Th", "film": "Hf", "fit": 1}, "method": "One abrupt interface between two stoichiometric slabs in vacuum, at 0 K, with the film strained to the substrate. Indices are on the axes of each space group's standard setting. Each crystal was relaxed beforehand in r²SCAN+rVV10 in VASP. The learned potential PET-MAD ranked its faces and endings, and with D3 chose the arrangement, and but for magnetic metals and some other magnets set the film's thinning and inner displacements and each slab's far face, which DFT holds as they are. r²SCAN+rVV10 in our DFT code (PAW, 480 eV, dipole correction) relaxed up to 6 Å on each side of the interface, and the same atoms of each slab alone, for up to three pairs of endings. The values are those of the pair with the highest work of separation less the cost of its two cuts, which is the potential's less what the bare slabs gain in DFT.", "check_against_measurements": {"summary": "The works were compared with published values for 30 pairs. The 6 pairs of solid elements, whose values rest on estimated surface energies, were 0.27 J/m² off (root mean square), but the 24 of a metal on a carbide, nitride or boride, mostly measured as liquid drops and then raised by 28% (the median by which the solid metals' calculated surface energies exceed their liquids' measured surface tensions), were 1.3 J/m² too high on average, and their differences hardly beat predicting none (1.15 against 1.26 J/m²). The work functions of 41 faces, nearly all of elements, were 0.31 eV off, and 0.11 eV too low on average. Works between other compounds, and the distance, are unchecked. About a fifth of the library was added after this comparison: most of its magnets, ordered alloys and semimetals, every crystal of over 24 atoms, and those with Pr, Nd or a noble gas.", "properties": {"work of separation": {"bar": "missed, with an error in a change of 1.18 J/m², against a bar of 0.45 and 1.44 for predicting no change", "least_change_taken_as_resolved": "1.45 J/m²"}, "contact potential": {"bar": "missed, with an error in a change of 0.41 eV, against a bar of 0.30 and 0.82 for predicting no change", "least_change_taken_as_resolved": "0.45 eV"}}}, "warnings": ["Nothing tests how far the two crystals would react in time, or whether this interface could be grown. Other faces, endings or oxygen contents can give very different values."], "substrate": {"formula": "Th", "space_group": "Fm-3m", "lattice_lengths_A": [5.022, 5.022, 5.022], "face": "(111)", "cells_in_the_ending": 1, "outer_planes_before_relaxing": "Th, Th at 2.9 Å", "bare_work_function_eV": 3.59}, "film": {"formula": "Hf", "space_group": "P6_3/mmc", "lattice_lengths_A": [3.183, 3.183, 5.022], "face": "(0001)", "cells_in_the_ending": 1, "outer_planes_before_relaxing": "Hf, Hf at 2.5 Å", "note": "The lattice lengths are the unstrained crystal's, and the bare levels the strained film's.", "bare_work_function_eV": 4.68}, "fit": "9 cells of Hf(0001) on 7 of Th(111), with [2-1-10] along [2-31], in 76.4 Å² and 73 atoms; the film is strained by −1.6% and −1.6% in the plane and +0.6% along its normal", "values": {"work_of_separation_J_per_m2": 2.95, "shortest_distance_across_A": 3.03, "contact_potential_eV": 1.09}, "standard_errors": {}, "definitions": {"work_of_separation_J_per_m2": "The energy to part the interface into two relaxed slabs, with the film still strained.", "shortest_distance_across_A": "The shortest distance between an atom of the substrate and one of the film.", "contact_potential_eV": "The film's work function less the substrate's, on the bare faces that join."}, "search": ["the learned potential PET-MAD, with D3's dispersion, relaxed 32 placings, and has a work of separation of 3.10 J/m² for this one", "Hf ends, before relaxing and in one cell of its face, in Hf, Hf at 2.5 Å"], "other_endings": [], "bonding": "shortest distance across 3.03 Å (Hf–Th, the film's atom first); contacts within 1.17 times their covalent radii and 0.7 Å of both atoms' shortest: Hf–Th 23.5 per nm² at 3.03–3.76 Å", "structure": {"cell_A": [[-1.776, 9.226, 0.0], [-7.102, -6.15, 0.0], [0.0, 0.0, 34.56]], "symbols": "Th Th Th Th Th Th Th Th Th Th Th Th Th Th Th Th Th Th Th Th Th Th Th Th Th Th Th Th Hf Hf Hf Hf Hf Hf Hf Hf Hf Hf Hf Hf Hf Hf Hf Hf Hf Hf Hf Hf Hf Hf Hf Hf Hf Hf Hf Hf Hf Hf Hf Hf Hf Hf Hf Hf Hf Hf Hf Hf Hf Hf Hf Hf Hf", "substrate_atoms": 28, "positions_from_the_learned_potential_A": [[-3.55, 6.19, 6.63], [-3.55, -2.04, 9.38], [-5.35, -1.05, 12.24], [-5.26, -3.14, 15.0], [-3.55, 0.04, 6.63], [-5.33, 1.03, 9.38], [-7.12, 2.05, 12.22], [-7.09, -0.07, 15.07], [-7.1, -6.11, 6.63], [-1.78, 1.03, 9.38], [-3.56, 2.05, 12.21], [-3.45, 0.02, 15.07], [-1.78, 3.11, 6.63], [-3.55, 4.11, 9.38], [-5.34, 5.1, 12.2], [-5.32, 3.1, 15.07], [-5.33, 3.11, 6.63], [-7.1, 4.11, 9.38], [-7.12, -4.09, 12.18], [-7.08, -6.12, 14.97], [-5.33, -3.04, 6.63], [-7.1, -2.04, 9.38], [-1.8, 5.15, 12.18], [-1.68, 3.11, 14.95], [-7.1, 0.04, 6.63], [-1.78, 7.18, 9.38], [-1.81, -1.02, 12.19], [-3.51, 6.16, 15.06], [-5.21, 5.83, 27.93], [-4.61, -2.03, 25.49], [-5.2, 5.84, 22.92], [-4.64, -2.05, 20.39], [-5.24, 5.83, 17.83], [-4.02, -0.32, 27.93], [-5.2, 1.05, 25.49], [-4.02, -0.31, 22.92], [-5.2, 1.06, 20.42], [-4.11, -0.37, 17.99], [-4.62, 2.75, 27.93], [-5.8, 4.12, 25.49], [-4.61, 2.76, 22.92], [-5.78, 4.12, 20.38], [-4.52, 2.72, 17.97], [-2.84, 7.88, 27.93], [-2.24, 0.02, 25.49], [-2.83, 7.89, 22.92], [-2.25, 0.02, 20.37], [-2.84, 7.89, 17.82], [-1.66, 1.73, 27.93], [-2.84, 3.1, 25.49], [-1.65, 1.74, 22.92], [-2.8, 3.1, 20.38], [-1.64, 1.64, 17.78], [-2.25, 4.8, 27.93], [-3.43, 6.17, 25.49], [-2.24, 4.81, 22.92], [-3.43, 6.18, 20.37], [-2.23, 4.8, 17.81], [-7.57, 3.78, 27.93], [-6.98, -4.08, 25.49], [-7.57, 3.79, 22.92], [-6.98, -4.07, 20.35], [-7.52, 3.83, 17.79], [-6.39, -2.37, 27.93], [-7.57, -1.0, 25.49], [-6.38, -2.36, 22.92], [-7.58, -0.98, 20.38], [-6.48, -2.34, 17.82], [-6.98, 0.7, 27.93], [-8.16, 2.07, 25.49], [-6.98, 0.71, 22.92], [-8.18, 2.11, 20.38], [-6.97, 0.82, 17.97]], "relaxed_positions_A": [[-3.55, 6.19, 6.63], [-3.55, -2.04, 9.38], [-5.3, -1.04, 12.25], [-5.29, -3.1, 15.09], [-3.55, 0.04, 6.63], [-5.33, 1.03, 9.38], [-7.09, 2.03, 12.25], [-7.14, -0.03, 15.08], [-7.1, -6.11, 6.63], [-1.78, 1.03, 9.38], [-3.54, 2.03, 12.26], [-3.47, 0.04, 15.11], [-1.78, 3.11, 6.63], [-3.55, 4.11, 9.38], [-5.29, 5.09, 12.2], [-5.37, 3.16, 15.11], [-5.33, 3.11, 6.63], [-7.1, 4.11, 9.38], [-7.09, -4.12, 12.23], [-7.15, -6.11, 15.08], [-5.33, -3.04, 6.63], [-7.1, -2.04, 9.38], [-1.76, 5.1, 12.19], [-1.75, 3.15, 15.08], [-7.1, 0.04, 6.63], [-1.78, 7.18, 9.38], [-1.76, -1.06, 12.22], [-3.53, 6.17, 15.08], [-5.21, 5.81, 27.98], [-4.62, -2.04, 25.53], [-5.21, 5.82, 22.96], [-4.64, -2.07, 20.43], [-5.23, 5.81, 17.92], [-4.03, -0.34, 27.98], [-5.21, 1.03, 25.53], [-4.02, -0.33, 22.96], [-5.2, 1.04, 20.44], [-4.1, -0.4, 18.04], [-4.62, 2.74, 27.98], [-5.8, 4.11, 25.53], [-4.61, 2.75, 22.96], [-5.78, 4.1, 20.42], [-4.51, 2.7, 18.01], [-2.84, 7.86, 27.98], [-2.25, 0.01, 25.53], [-2.84, 7.87, 22.96], [-2.25, 0.01, 20.42], [-2.84, 7.88, 17.92], [-1.66, 1.71, 27.98], [-2.84, 3.08, 25.53], [-1.65, 1.72, 22.96], [-2.8, 3.09, 20.42], [-1.63, 1.64, 17.88], [-2.25, 4.79, 27.98], [-3.43, 6.16, 25.53], [-2.25, 4.8, 22.96], [-3.44, 6.16, 20.42], [-2.23, 4.8, 17.91], [-7.58, 3.76, 27.98], [-6.98, -4.09, 25.53], [-7.57, 3.77, 22.96], [-6.99, -4.09, 20.4], [-7.53, 3.82, 17.89], [-6.4, -2.39, 27.98], [-7.58, -1.02, 25.53], [-6.39, -2.38, 22.96], [-7.58, -1.0, 20.42], [-6.47, -2.35, 17.91], [-6.99, 0.69, 27.98], [-8.17, 2.06, 25.53], [-6.98, 0.7, 22.96], [-8.18, 2.09, 20.43], [-6.98, 0.81, 18.02]], "largest_force_eV_per_A": 0.066}, "run_times": ["structure search with the learned potential PET-MAD and D3 (73 atoms): 80 s on 16 vCPUs (AMD EPYC).", "r²SCAN+rVV10 relaxation of a slab in our DFT code, 2 runs (45 to 73 atoms): 96 to 516 s each on 16 vCPUs (AMD EPYC, Intel Xeon).", "r²SCAN+rVV10 single point of a slab in our DFT code, 2 runs (45 to 73 atoms): 128 to 220 s each on 16 vCPUs (AMD EPYC).", "r²SCAN+rVV10 relaxation of a slab in our DFT code (28 atoms): 77 s on 16 vCPUs (AMD EPYC).", "r²SCAN+rVV10 single point of a slab in our DFT code (28 atoms): 58 s on 16 vCPUs (AMD EPYC)."]}